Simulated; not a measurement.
{"formula": "Er2S3", "space_group": "Pnma", "property": "phonon spectrum", "method": {"name": "harmonic phonons by finite displacements in r²SCAN", "program": "Our DFT code for the forces and phonopy 4.13 for the interpolation, with our own scripts for the force constants and sums", "known_error": "In our tests of r²SCAN on insulators without moments, the highest optical frequency at Γ, without any longitudinal shift, was typically 1.3% from the measured one (91 crystals) and the entropy at 298 K 1.2% (62), with nine in ten within about 6 and 4%, but one soft polar mode was 30% too low."}, "notes": ["The force constants are from frozen waves at 8 distinct wavevectors, on a superlattice that is at least 7 Å across.", "The LO–TO splitting is from Born charges and ε∞ found by perturbation theory in our DFT code with r²SCAN.", "On a superlattice under 10 Å across the displacements may be off by 5% or more, since it has few of the long waves on which they rest.", "The sums over the modes are given whether or not the crystal survives to each temperature, and leave out anharmonicity and thermal expansion.", "The sums also lack the part of the 4f electrons that are held in the core.", "An instability between the calculated wavevectors could be missed, as could a weak one to a uniform strain.", "The Debye temperature is that of a Debye spectrum with the same mean frequency, and can lie far from the usual one, which rests on the sound waves.", "The dispersion's lines are in the reciprocal axes of the conventional cell, and run from Γ up to the wave that doubles the primitive cell. A point with * is interpolated, which is least sure for the lowest branches, and can make a real mode imaginary. At ζ = 0 the longitudinal modes have their shift for that direction. On a superlattice under 10 Å across, a low mode with * can be off by half or more, as one was in our test of HfVGe.", "Wavevectors q are in the reciprocal axes of the conventional cell.", "Our tests of these vibrations against measurement had no crystal with a partly filled 4f shell in the core.", "The remaining notes are on the crystal's structure and ground state.", "A real form can lie above another if it is made at high pressure or temperature. DFT can also misrank two forms, as r²SCAN puts rutile above anatase, and hcp Co above bcc.", "Er is calculated as trivalent, with its 4f electrons held in the core, so their moment and levels are left out. Its PAW file is pslibrary's, regenerated with an added f projector that was set by agreement with VASP."], "caution": "The crystal's structure or ground state is in some doubt; see the notes after the results.", "values": {"has_imaginary_modes": false, "highest_frequency_cm-1": 350, "optical_frequencies_at_gamma_cm-1": [47, 62, 63, 73, 74, 74, 76, 78, 80, 82, 82, 90, 92, 104, 117, 121, 123, 124, 130, 137, 157, 171, 177, 179, 181, 185, 187, 189, 204, 205, 205, 226, 229, 231, 232, 234, 235, 237, 238, 251, 252, 253, 255, 259, 261, 263, 275, 281, 288, 291, 294, 300, 315, 330, 338, 340, 350], "frequencies_at_zone_boundary_cm-1": {"q = (1/2, 0, 0)": [38, 38, 39, 39, 62, 62, 74, 74, 74, 74, 76, 76, 81, 81, 86, 86, 105, 105, 124, 124, 128, 128, 148, 148, 173, 173, 184, 184, 185, 185, 193, 193, 213, 213, 227, 227, 233, 233, 235, 235, 250, 250, 252, 252, 262, 262, 263, 263, 272, 272, 285, 285, 299, 299, 319, 319, 329, 329, 348, 348], "q = (0, 0, 1/2)": [44, 44, 44, 44, 59, 59, 63, 63, 73, 73, 78, 78, 80, 80, 88, 88, 106, 106, 120, 120, 132, 132, 149, 149, 176, 176, 181, 181, 183, 183, 201, 201, 222, 222, 227, 227, 232, 232, 237, 237, 239, 239, 252, 252, 255, 255, 262, 262, 278, 278, 283, 283, 294, 294, 320, 320, 333, 333, 345, 345], "q = (1/2, 0, 1/2)": [44, 44, 47, 47, 56, 56, 57, 57, 83, 83, 85, 85, 86, 86, 89, 89, 104, 104, 105, 105, 139, 139, 144, 144, 179, 179, 179, 179, 183, 183, 196, 196, 216, 216, 217, 217, 234, 234, 235, 235, 252, 252, 257, 257, 259, 259, 262, 262, 276, 276, 276, 276, 299, 299, 317, 317, 335, 335, 346, 346], "q = (0, 1/2, 1/2)": [69, 69, 73, 73, 79, 79, 90, 90, 93, 93, 97, 97, 100, 100, 104, 104, 120, 120, 133, 133, 142, 142, 157, 157, 189, 189, 196, 196, 207, 207, 209, 209, 218, 218, 220, 220, 234, 234, 235, 235, 247, 247, 253, 253, 262, 262, 264, 264, 285, 285, 298, 298, 303, 303, 304, 304, 328, 328, 331, 331], "q = (0, 1/2, 0)": [70, 70, 71, 71, 80, 80, 87, 87, 94, 94, 95, 95, 101, 101, 106, 106, 117, 117, 140, 140, 143, 143, 153, 153, 195, 195, 196, 196, 197, 197, 211, 211, 220, 220, 225, 225, 230, 230, 232, 232, 243, 243, 254, 254, 263, 263, 271, 271, 280, 280, 300, 300, 302, 302, 303, 303, 328, 328, 332, 332], "q = (1/2, 1/2, 0)": [70, 70, 70, 70, 88, 88, 88, 88, 95, 95, 95, 95, 100, 100, 100, 100, 125, 125, 125, 125, 151, 151, 151, 151, 199, 199, 199, 199, 201, 201, 201, 201, 218, 218, 218, 218, 234, 234, 234, 234, 247, 247, 247, 247, 269, 269, 269, 269, 288, 288, 288, 288, 307, 307, 307, 307, 329, 329, 329, 329], "q = (1/2, 1/2, 1/2)": [71, 71, 71, 71, 88, 88, 88, 88, 96, 96, 96, 96, 100, 100, 100, 100, 122, 122, 122, 122, 152, 152, 152, 152, 198, 198, 198, 198, 203, 203, 203, 203, 220, 220, 220, 220, 230, 230, 230, 230, 247, 247, 247, 247, 272, 272, 272, 272, 287, 287, 287, 287, 307, 307, 307, 307, 329, 329, 329, 329]}, "dispersion_cm-1": {"(ζ, 0, 0)": {"ζ = 0": [0, 0, 0, 47, 62, 64, 73, 74, 74, 76, 78, 80, 82, 82, 90, 91, 104, 117, 121, 123, 124, 130, 137, 157, 171, 177, 181, 182, 185, 187, 189, 204, 205, 226, 226, 229, 232, 234, 235, 237, 238, 251, 252, 253, 255, 259, 261, 263, 275, 281, 286, 289, 291, 300, 315, 315, 331, 338, 340, 350], "ζ = 1/4*": [20, 21, 38, 52, 53, 54, 74, 74, 74, 76, 81, 82, 82, 82, 88, 89, 102, 113, 118, 125, 126, 131, 139, 154, 172, 176, 182, 182, 187, 187, 188, 199, 207, 221, 226, 230, 231, 232, 236, 237, 242, 251, 252, 253, 256, 261, 263, 264, 271, 280, 283, 287, 296, 300, 317, 317, 328, 335, 343, 350], "ζ = 1/2": [38, 38, 39, 39, 62, 62, 74, 74, 74, 74, 76, 76, 81, 81, 86, 86, 105, 105, 124, 124, 128, 128, 148, 148, 173, 173, 184, 184, 185, 185, 193, 193, 213, 213, 227, 227, 233, 233, 235, 235, 250, 250, 252, 252, 262, 262, 263, 263, 272, 272, 285, 285, 299, 299, 319, 319, 329, 329, 348, 348]}, "(0, ζ, 0)": {"ζ = 0": [0, 0, 0, 47, 62, 63, 73, 74, 74, 76, 78, 80, 82, 82, 90, 91, 104, 117, 121, 123, 124, 130, 137, 157, 171, 177, 179, 185, 187, 189, 202, 204, 205, 205, 226, 231, 232, 233, 234, 235, 238, 251, 252, 253, 255, 259, 261, 263, 275, 281, 288, 291, 294, 300, 315, 318, 330, 338, 340, 350], "ζ = 1/4*": [54, 54, 56, 65, 75, 78, 82, 91, 92, 92, 92, 94, 101, 103, 107, 107, 116, 117, 122, 126, 127, 128, 133, 138, 182, 186, 186, 189, 198, 201, 201, 205, 209, 219, 224, 228, 228, 230, 232, 233, 240, 252, 252, 255, 268, 270, 272, 276, 281, 282, 286, 293, 296, 296, 303, 315, 322, 327, 332, 342], "ζ = 1/2": [70, 70, 71, 71, 80, 80, 87, 87, 94, 94, 95, 95, 101, 101, 106, 106, 117, 117, 140, 140, 143, 143, 153, 153, 195, 195, 196, 196, 197, 197, 211, 211, 220, 220, 225, 225, 230, 230, 232, 232, 243, 243, 254, 254, 263, 263, 271, 271, 280, 280, 300, 300, 302, 302, 303, 303, 328, 328, 332, 332]}, "(0, 0, ζ)": {"ζ = 0": [0, 0, 0, 47, 62, 63, 73, 74, 74, 76, 78, 80, 82, 82, 90, 91, 104, 117, 123, 124, 124, 130, 137, 157, 171, 177, 179, 181, 185, 189, 201, 205, 205, 226, 229, 230, 231, 232, 234, 237, 238, 251, 252, 253, 255, 259, 261, 263, 274, 275, 281, 288, 291, 294, 315, 321, 330, 338, 340, 350], "ζ = 1/4*": [22, 23, 32, 52, 61, 64, 65, 66, 71, 77, 78, 79, 82, 85, 89, 94, 98, 113, 119, 124, 128, 135, 137, 156, 173, 178, 180, 180, 184, 186, 198, 205, 214, 225, 228, 229, 230, 232, 234, 237, 238, 246, 252, 252, 257, 258, 261, 263, 271, 281, 281, 285, 291, 295, 317, 321, 331, 338, 341, 349], "ζ = 1/2": [44, 44, 44, 44, 59, 59, 63, 63, 73, 73, 78, 78, 80, 80, 88, 88, 106, 106, 120, 120, 132, 132, 149, 149, 176, 176, 181, 181, 183, 183, 201, 201, 222, 222, 227, 227, 232, 232, 237, 237, 239, 239, 252, 252, 255, 255, 262, 262, 278, 278, 283, 283, 294, 294, 320, 320, 333, 333, 345, 345]}}, "density_of_states": {"bin_width_cm-1": 20, "percent_of_modes": [0, 1, 3, 7, 12, 7, 7, 3, 1, 9, 7, 9, 7, 8, 7, 5, 6, 1]}, "mean_frequency_cm-1": 190, "mean_frequency_by_element_cm-1": {"Er": 107, "S": 246}, "debye_temperature_of_the_mean_frequency_K": 365, "widest_gap_cm-1": 14, "branch_groups": [{"branches": 24, "range_cm-1": [0, 157], "kinetic_energy_percent": {"Er": 93}}, {"branches": 36, "range_cm-1": [171, 350], "kinetic_energy_percent": {"S": 95}}], "zero_point_energy_meV_per_atom": 35.4, "vibrational_free_energy_meV_per_atom": {"50 K": 35, "100 K": 32, "200 K": 14, "298 K": -13, "600 K": -140, "1000 K": -367}, "vibrational_entropy_J_per_K_mol_atoms": {"50 K": 3.2, "100 K": 10.1, "200 K": 22.5, "298 K": 31.3, "600 K": 48.0, "1000 K": 60.6}, "isochoric_heat_capacity_J_per_K_mol_atoms": {"50 K": 6.3, "100 K": 14.1, "200 K": 21.0, "298 K": 23.0, "600 K": 24.4, "1000 K": 24.8}, "isochoric_specific_heat_at_298_K_J_per_g_K": 0.267, "mean_on_site_force_constant_N_per_m": {"Er": 135, "S": 121}, "rms_displacement_along_one_axis_at_298_K_Å": {"Er": 0.078, "S": 0.08}, "rms_displacement_along_one_axis_at_0_K_Å": {"Er": 0.033, "S": 0.049}, "rms_displacement_by_axis_at_298_K_Å": {"Er": {"a": 0.076, "b": 0.071, "c": 0.086}, "S": {"a": 0.078, "b": 0.079, "c": 0.083}}}, "structure": {"cell": {"a": 10.512, "b": 3.818, "c": 10.408}, "sites": [["Er", "4c", 0.0105, 0.25, 0.1868], ["Er", "4c", 0.1917, 0.25, 0.5039], ["S", "4c", 0.1187, 0.25, 0.9443], ["S", "4c", 0.2733, 0.25, 0.1944], ["S", "4c", 0.4538, 0.25, 0.8729]], "relaxed_in": "r²SCAN", "starting_structure": "a calculated one from the Materials Project"}, "ground_state": {"method": "r²SCAN", "program": "our DFT code", "energy_above_hull_meV_per_atom": 21, "magnetic_order_without_4f_moments": "none"}, "notes_on_the_results": {"notes": ["The optical frequencies at Γ are without the shift of the longitudinal modes, which takes none above the highest.", "The zone's boundary is listed only where a wave doubles the cell. The softest mode there has 82% of its kinetic energy on Er and 18% on S, and moves the atoms mostly along c. Er moves furthest.", "The remaining notes are on the crystal's structure and ground state.", "The crystal lies 21 meV per atom above another structure of this formula, one built by analogy with a form of Tm₂S₃, in space group Ia-3.", "At its size, the gap in r²SCAN is typically 20 to 40% too narrow, by our tests, and can be under half the real one."]}, "run_times": {"this_property": ["Our DFT code, r²SCAN single point, 83 runs: from 16 s (20 atoms, 128 k-points) to 2.2 min (40 atoms, 64 k-points) on 16 vCPUs (AMD EPYC), summing to 98 min.", "Our DFT code, r²SCAN DFPT permittivity and Born charges with their ground state (20 atoms, 72 k-points, 504-point k-mesh for the field's response in a reduced basis): 5.0 min on 16 vCPUs (AMD EPYC).", "phonopy, phonon spectrum and thermal properties from given force constants (20 atoms): 3 s on 4 vCPUs (AMD EPYC).", "phonopy, phonon density of states from given force constants (20 atoms): 2 s on 4 vCPUs (AMD EPYC).", "phonopy, phonon dispersion from given force constants (20 atoms): 2 s on 4 vCPUs (AMD EPYC).", "Together these used 27 vCPU-hours."]}}